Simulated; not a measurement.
{"formula": "Fe4Ni3", "space_group": "P6/mmm", "property": "Bader charges", "method": {"name": "r²SCAN, with Bader's analysis of the density", "program": "our DFT code", "known_error": "In our tests on over 100 crystals, our DFT code's and VASP's mean charges of an element differed by 0.01 e in the median, and by about 0.3 e at most, in perchlorates, where our DFT code's match a calculation with all the electrons."}, "notes": ["Sites are numbered by element in the order of the structure's list, and are given only where an element's atoms differ by 0.05 e or more.", "A Bader charge is not an oxidation state: in a salt it's usually smaller, and in an alloy it also counts how the atoms share the space.", "Our own script averages the atoms' charges, and gives any maximum of the density on a bond between two like atoms of a non-metal or metalloid to those atoms.", "Electrons between the atoms, as in an electride, count as an atom's unless the density has a maximum there.", "The remaining notes are on the crystal's structure and ground state.", "r²SCAN puts the magnetic metals Cr, Fe and Co too low in energy beside many of their compounds, so one that has been made can seem unstable, most of all where that element is among its competing phases.", "r²SCAN can give a metal moments that are too large, or that the real one lacks, and can choose the wrong order."], "caution": "The crystal's structure or ground state is in some doubt; see the notes after the results.", "structure": {"cell": {"a": 4.565, "c": 4.488}, "sites": [["Fe", "2c", "1/3", "2/3", 0], ["Fe", "2e", 0, 0, 0.2448], ["Ni", "3g", 0.5, 0, 0.5]], "relaxed_in": "r²SCAN", "starting_structure": "a calculated one from the Alexandria database"}, "values": {"mean_charges_e": {"Fe": 0.28, "Ni": -0.37}, "charges_of_unlike_sites_e": {"Fe1": 0.33, "Fe2": 0.23}, "mean_basin_volumes_Å3": {"Fe": 11.7, "Ni": 11.4}}, "ground_state": {"method": "r²SCAN", "program": "our DFT code", "energy_above_hull_meV_per_atom": 87, "magnetic_order": "ferromagnetic"}, "notes_on_the_results": {"notes": ["The remaining notes are on the crystal's structure and ground state.", "Another structure of this formula, one from Alexandria in space group P-1, lies 58 meV per atom below the crystal."]}, "run_times": {"this_property": ["Our DFT code, r²SCAN single point with Bader charges (7 atoms, 11×11×11 k-mesh, spin-polarised): 56 s on 4 vCPUs (AMD EPYC)."]}}